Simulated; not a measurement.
{"formula": "RbGdZnSe3", "space_group": "Cmcm", "property": "magnetic ground state among collinear orders", "method": {"name": "r²SCAN+rVV10", "program": "dft", "known_error": "On compounds whose moments are Gd's in our tests, it told rightly whether a magnet has a net moment or is an antiferromagnet in 74 of 88, and gave a net moment to 14 of the 68 antiferromagnets. Its competing phases and elements may have used any of our builds. Put on one zero, their energies agreed within 0.13 meV per atom in nine of ten, but about one magnetic run in fifty ended in another state."}, "notes": ["The moments are spins alone, and a site's is that within a sphere whose radius is about 0.4 of its atom's shortest bond.", "The gap in r²SCAN+rVV10 is typically 20 to 30% too narrow, by our tests."], "caution": "Some of these results are doubtful; see the notes after them.", "values": {"magnetic_order": "antiferromagnetic", "kind_of_order_is_decided_in_this_method": true, "net_moment_μB_per_formula_unit": 0.0, "site_moments_μB": {"Gd": [6.98, -6.98]}, "list_of_orders": [{"order": "the ground state's order (spins opposed in all of the Gd–Gd pairs at 4.15 Å, all at 5.49 Å and half at 7.77 Å)", "energy_meV_per_magnetic_atom": -2.6}, {"order": "spins opposed in all of the Gd–Gd pairs at 4.15 Å, half at 5.49 Å and half at 7.77 Å", "energy_meV_per_magnetic_atom": -2.0}, {"order": "spins opposed in all of the Gd–Gd pairs at 4.15 Å, none at 5.49 Å and half at 7.77 Å", "energy_meV_per_magnetic_atom": -1.2}, {"order": "spins opposed in none of the Gd–Gd pairs at 4.15 Å, all at 5.49 Å and all at 7.77 Å", "energy_meV_per_magnetic_atom": -1.2}, {"order": "parallel spins", "energy_meV_per_magnetic_atom": 0}]}, "structure": {"cell": {"a": 4.148, "b": 14.98, "c": 10.975}, "sites": [["Rb", "4c", 0, 0.2567, 0.25], ["Gd", "4a", 0, 0, 0], ["Zn", "4c", 0, 0.5398, 0.25], ["Se", "4c", 0, 0.9399, 0.25], ["Se", "8f", 0, 0.3741, 0.5629]], "relaxed_in": "r²SCAN+rVV10", "starting_structure": "a calculated one, made by putting other elements into a structure from the Materials Project or the Crystallography Open Database and relaxing it with the learned potential PET-OMat"}, "ground_state": {"method": "r²SCAN+rVV10", "program": "dft", "energy_above_hull_meV_per_atom": 0}, "notes_on_the_results": {"notes": ["By their coarse meshes of k-points, the list's energies can be several meV off.", "Spins are opposed in all of the Gd–Gd pairs at 4.15 Å and in all at 5.49 Å. The spins form alternating (112) layers, 3.2 Å apart. The pairs that Se bridges at over 140° are Gd–Se–Gd at 5.49 Å (144°), all opposed.", "This is the lowest state found from nine collinear starts. The list's distances and energies, per Gd, are from rougher runs with fewer k-points, on the structure relaxed from parallel spins. With the full k-points, and relaxed only where that promised a gain, this state lies 2.2 meV per Gd below parallel spins. Relaxing this order promised next to no gain, so its structure is the one to which the parallel start relaxed. The list leaves out further states, from −1.1 up."]}}